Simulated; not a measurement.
{"formula": "MnFe2O4", "space_group": "Fd-3m", "property": "electronic permittivity and Born charges", "method": {"name": "HSE06 perturbation theory, with the ions held, on the structure from r²SCAN+U (U = 1.7 eV on Mn and 2.5 eV on Fe), in its magnetic order", "program": "dft", "known_error": "In our tests of HSE06 on 15 magnetic insulators, beside four in which it gave no value or didn't finish, the electronic permittivity was typically 6% from the measured one, and no crystal's mean error was much over 10%, except in two compounds of Eu, whose values were 20 and 51% too high."}, "notes": ["The indices and the reflectance, at normal incidence, hold well below the gap and above the vibrations, and the polarisability is by Clausius and Mossotti's relation.", "Tensors have x along a and y in the plane of a and b, and a Born tensor is that of the atom at its site's listed position, with a row for each direction of the field.", "The structure's stability wasn't tested in HSE06.", "The remaining notes are on the crystal's structure and ground state.", "In our tests on oxides, the gap in r²SCAN with a U missed measured ones by 0.5 eV on average, and was about as often too wide as too narrow.", "r²SCAN+U can choose the wrong magnetic order, or give one to a crystal that really has none."], "caution": "Some of these results are doubtful; see the notes after them.", "structure": {"origin_choice": 2, "cell": {"a": 8.533}, "sites": [["Mn", "8a", 0.125, 0.125, 0.125], ["Fe", "16d", 0.5, 0.5, 0.5], ["O", "32e", 0.2613, 0.2613, 0.2613]], "relaxed_in": "r²SCAN+U (U = 1.7 eV on Mn and 2.5 eV on Fe)", "starting_structure": "a calculated one from the Materials Project"}, "values": {"electronic_permittivity": 5.33, "refractive_index": 2.31, "principal_refractive_indices": [2.308, 2.308, 2.308], "birefringence": 0.0, "reflectance_below_the_gap": 0.156, "electronic_polarisability_Å3_per_formula_unit": 10.9, "electronic_permittivity_tensor": [[5.33, 0, 0], [0, 5.33, 0], [0, 0, 5.33]], "born_charges_e": [{"site": "Mn", "mean": 2.24}, {"site": "Fe", "mean": 3.53, "tensor": [[3.53, 0.71, 0.71], [0.71, 3.53, 0.71], [0.71, 0.71, 3.53]]}, {"site": "O", "mean": -2.32, "tensor": [[-2.32, 0.04, 0.04], [0.04, -2.32, 0.04], [0.04, 0.04, -2.32]]}]}, "measured": ["Measured: refractive index 2.3 (jacobsite, at 589 nm)."], "ground_state": {"method": "r²SCAN+U", "program": "dft", "energy_above_hull_meV_per_atom": 0, "magnetic_order": "ferrimagnetic"}, "notes_on_the_results": {"notes": ["Where the gap without exact exchange is narrow or closed, as it is here, HSE06's electronic permittivity can be far off."]}, "run_times": {"this_property": ["HSE06 single point (14 atoms, 4×4×4 k-mesh, spin-polarised): 28 s on 16 vCPUs (AMD EPYC).", "HSE06 DFPT permittivity and Born charges with their ground state (14 atoms, 4×4×4 k-mesh, 6×6×6 k-mesh for the field's response in a reduced basis, 2×2×2 k-mesh for the exact exchange in that response, spin-polarised): 7.7 min on 32 vCPUs (AMD EPYC).", "Together these used 4.2 vCPU-hours."]}}